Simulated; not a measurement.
{"formula": "Ga2Al2GeO8", "space_group": "C2/m", "property": "infrared spectrum", "method": {"name": "r²SCAN, from the harmonic vibrations at Γ and the Born charges", "program": "dft", "known_error": "In our tests of r²SCAN on 200 measured infrared and Raman lines of 41 crystals, half of the frequencies were within 1.6% and nine in ten within 7%, soft ones worst, but no intensity was compared with a measurement."}, "notes": ["By symmetry, the optical modes are 12Ag + 6Bg, seen in Raman spectra alone; and 6Au + 12Bu, seen in infrared spectra alone.", "Only a few kinds of bond are examined in naming a mode's motion, so it may also stretch others.", "The lines are at their harmonic, transverse frequencies. Stability away from Γ wasn't calculated. Intensities are areas, averaged over directions and for a mole of the formula as it's written. A relative one has the largest as 100, and is null where symmetry forbids the line. Brackets give the direction of the field that is absorbed. Only the main shares of the kinetic energy are given.", "The remaining notes are on the crystal's structure and ground state.", "The gap in r²SCAN is typically 20 to 30% too narrow, by our tests."], "caution": "Some of these results are doubtful; see the notes after them.", "values": {"infrared_active_lines": 18, "strongest_line_cm-1": 425, "its_intensity_km_per_mol": 1967, "total_intensity_km_per_mol": 9362, "highest_polar_longitudinal_frequency_cm-1": 851, "lines": [{"frequency_cm-1": 118, "symmetry": "Bg", "relative_intensity": null, "raman_active": true, "kinetic_energy": "Ga 83%, O 16%"}, {"frequency_cm-1": 144, "symmetry": "Au (∥ b)", "relative_intensity": 0, "raman_active": false, "kinetic_energy": "Ge 53%, Ga 34%"}, {"frequency_cm-1": 173, "symmetry": "Ag", "relative_intensity": null, "raman_active": true, "kinetic_energy": "Ga 53%, O 45%"}, {"frequency_cm-1": 175, "symmetry": "Bu (⊥ b)", "relative_intensity": 3, "raman_active": false, "kinetic_energy": "Ge 41%, Ga 29%, O 22%"}, {"frequency_cm-1": 194, "symmetry": "Ag", "relative_intensity": null, "raman_active": true, "kinetic_energy": "Ga 72%, O 16%"}, {"frequency_cm-1": 217, "symmetry": "Au (∥ b)", "relative_intensity": 4, "raman_active": false, "kinetic_energy": "Al 40%, O 29%, Ga 16%"}, {"frequency_cm-1": 240, "symmetry": "Bu (⊥ b)", "relative_intensity": 10, "raman_active": false, "kinetic_energy": "O 90%"}, {"frequency_cm-1": 265, "symmetry": "Bu (⊥ b)", "relative_intensity": 9, "raman_active": false, "kinetic_energy": "O 43%, Ga 38%, Al 19%"}, {"frequency_cm-1": 265, "symmetry": "Ag", "relative_intensity": null, "raman_active": true, "kinetic_energy": "O 59%, Ga 33%"}, {"frequency_cm-1": 265, "symmetry": "Bg", "relative_intensity": null, "raman_active": true, "kinetic_energy": "Al 72%, O 26%"}, {"frequency_cm-1": 297, "symmetry": "Ag", "relative_intensity": null, "raman_active": true, "kinetic_energy": "O 90%"}, {"frequency_cm-1": 330, "symmetry": "Bu (⊥ b)", "relative_intensity": 7, "raman_active": false, "kinetic_energy": "Ge 46%, O 25%, Ga 20%"}, {"frequency_cm-1": 364, "symmetry": "Au (∥ b)", "relative_intensity": 5, "raman_active": false, "kinetic_energy": "O 85%"}, {"frequency_cm-1": 395, "symmetry": "Ag", "relative_intensity": null, "raman_active": true, "kinetic_energy": "Al 61%, O 28%"}, {"frequency_cm-1": 400, "symmetry": "Bg", "relative_intensity": null, "raman_active": true, "kinetic_energy": "O 99%", "motion": "stretches Ge–O"}, {"frequency_cm-1": 410, "symmetry": "Bu (⊥ b)", "relative_intensity": 31, "raman_active": false, "kinetic_energy": "O 58%, Al 29%"}, {"frequency_cm-1": 410, "symmetry": "Bg", "relative_intensity": null, "raman_active": true, "kinetic_energy": "O 99%"}, {"frequency_cm-1": 425, "symmetry": "Au (∥ b)", "relative_intensity": 100, "raman_active": false, "kinetic_energy": "O 74%, Al 15%", "motion": "stretches Ge–O"}, {"frequency_cm-1": 441, "symmetry": "Ag", "relative_intensity": null, "raman_active": true, "kinetic_energy": "O 64%, Al 30%"}, {"frequency_cm-1": 460, "symmetry": "Bu (⊥ b)", "relative_intensity": 15, "raman_active": false, "kinetic_energy": "O 64%, Ge 25%"}, {"frequency_cm-1": 488, "symmetry": "Bu (⊥ b)", "relative_intensity": 82, "raman_active": false, "kinetic_energy": "O 67%, Al 25%"}, {"frequency_cm-1": 488, "symmetry": "Ag", "relative_intensity": null, "raman_active": true, "kinetic_energy": "O 75%, Al 18%"}, {"frequency_cm-1": 498, "symmetry": "Bu (⊥ b)", "relative_intensity": 18, "raman_active": false, "kinetic_energy": "Al 44%, O 23%, Ge 17%"}, {"frequency_cm-1": 545, "symmetry": "Ag", "relative_intensity": null, "raman_active": true, "kinetic_energy": "O 57%, Al 42%"}, {"frequency_cm-1": 587, "symmetry": "Bg", "relative_intensity": null, "raman_active": true, "kinetic_energy": "O 75%, Al 25%"}, {"frequency_cm-1": 593, "symmetry": "Au (∥ b)", "relative_intensity": 30, "raman_active": false, "kinetic_energy": "O 80%, Al 20%"}, {"frequency_cm-1": 609, "symmetry": "Bu (⊥ b)", "relative_intensity": 84, "raman_active": false, "kinetic_energy": "O 74%, Al 20%", "motion": "stretches Ga–O"}, {"frequency_cm-1": 643, "symmetry": "Ag", "relative_intensity": null, "raman_active": true, "kinetic_energy": "O 89%", "motion": "stretches Ga–O and Ge–O"}, {"frequency_cm-1": 691, "symmetry": "Bg", "relative_intensity": null, "raman_active": true, "kinetic_energy": "O 86%", "motion": "stretches Ga–O"}, {"frequency_cm-1": 693, "symmetry": "Bu (⊥ b)", "relative_intensity": 42, "raman_active": false, "kinetic_energy": "O 86%", "motion": "stretches Ga–O"}, {"frequency_cm-1": 693, "symmetry": "Ag", "relative_intensity": null, "raman_active": true, "kinetic_energy": "O 91%", "motion": "stretches Ga–O"}, {"frequency_cm-1": 694, "symmetry": "Au (∥ b)", "relative_intensity": 29, "raman_active": false, "kinetic_energy": "O 87%", "motion": "stretches Ga–O"}, {"frequency_cm-1": 750, "symmetry": "Bu (⊥ b)", "relative_intensity": 1, "raman_active": false, "kinetic_energy": "O 91%", "motion": "stretches Ga–O"}, {"frequency_cm-1": 777, "symmetry": "Ag", "relative_intensity": null, "raman_active": true, "kinetic_energy": "O 97%", "motion": "stretches Ga–O"}, {"frequency_cm-1": 793, "symmetry": "Bu (⊥ b)", "relative_intensity": 7, "raman_active": false, "kinetic_energy": "O 93%", "motion": "stretches Ge–O"}, {"frequency_cm-1": 845, "symmetry": "Ag", "relative_intensity": null, "raman_active": true, "kinetic_energy": "O 90%", "motion": "stretches Ge–O and Ga–O"}]}, "structure": {"cell": {"a": 11.919, "b": 2.943, "c": 9.282, "beta": 125.06}, "sites": [["Ga", "4i", 0.4603, 0, 0.2836], ["Al", "4i", 0.2438, 0, 0.6362], ["Ge", "2a", 0, 0, 0], ["O", "4i", 0.1155, 0, 0.6905], ["O", "4i", 0.1596, 0, 0.2228], ["O", "4i", 0.3517, 0, 0.5364], ["O", "4i", 0.4339, 0, 0.0677]], "relaxed_in": "r²SCAN", "starting_structure": "a calculated one from the Open Quantum Materials Database"}, "ground_state": {"method": "r²SCAN", "program": "dft", "energy_above_hull_meV_per_atom": 5, "magnetic_order": "none"}, "notes_on_the_results": {"notes": ["The second strongest line, at 609 cm⁻¹, is 84% as strong as the strongest, so a small error could make them change places.", "The Born charges, as means over directions and each element's atoms, are 2.80 for Ga, 3.13 for Al, 3.85 for Ge and −1.97 for O. A line's dipole needn't follow from the mean Born charges, since their principal values run from 2.92 to 4.60 for Ge and from −2.50 to −1.20 for O."]}, "run_times": {"this_property": ["r²SCAN DFPT Γ-point phonons, permittivity and Born charges with their ground state (13 atoms, 81 k-points, further k-points of its own for the field's response): 25 s on 16 vCPUs (AMD EPYC)."]}}